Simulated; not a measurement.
{"formula": "LaMnFeGe2", "space_group": "I-4m2", "property": "magnetic ground state among collinear orders", "method": {"name": "r²SCAN", "program": "dft", "known_error": "On metals of V to Ni other than oxides and halides in our tests, it told rightly whether a magnet has a net moment or is an antiferromagnet in 82 of 96, made strong magnets' net moments 14% too large on average, and gave moments to 13 of 22 that have no magnetic order. Its competing phases and elements may have used any of our builds. Put on one zero, their energies agreed within 0.13 meV per atom in nine of ten, but about one magnetic run in fifty ended in another state."}, "notes": ["The moments are spins alone, and a site's is that within a sphere whose radius is about 0.4 of its atom's shortest bond.", "r²SCAN puts the magnetic metals Cr, Fe and Co too low in energy beside many of their compounds, so one that has been made can seem unstable, most of all where that element is among its competing phases.", "Plain r²SCAN's moments in the antiferromagnetic metals that we tested were about right where the measured ones are large, but 1 to 2 μB too high where those are about 2 μB or less. Plain r²SCAN also gives moments, small or large, to many metals that have no magnetic order."], "caution": "Some of these results are doubtful; see the notes after them.", "structure": {"cell": {"a": 4.169, "c": 10.887}, "sites": [["La", "2a", 0, 0, 0], ["Mn", "2c", 0, 0.5, 0.25], ["Fe", "2d", 0, 0.5, 0.75], ["Ge", "4e", 0, 0, 0.3784]], "relaxed_in": "r²SCAN", "starting_structure": "a calculated one from the Materials Project"}, "values": {"magnetic_order": "antiferromagnetic", "kind_of_order_is_decided_in_this_method": true, "net_moment_μB_per_formula_unit": 0.0, "site_moments_μB": {"La": [0.03, -0.03], "Mn": [3.55, -3.55], "Fe": [2.78, -2.78], "Ge": [0.04, -0.04, 0.0]}, "list_of_orders": [{"order": "the ground state's order (spins opposed in half of the Fe–Mn pairs at 2.94 Å, half of the Mn–Mn pairs at 4.16 Å and half of the Fe–Mn pairs at 5.52 Å)", "energy_meV_per_magnetic_atom": -42}, {"order": "spins opposed in all of the Fe–Mn pairs at 2.94 Å, none of the Mn–Mn pairs at 4.16 Å and none of the Fe–Mn pairs at 5.52 Å", "energy_meV_per_magnetic_atom": -31}, {"order": "spins opposed in half of the Fe–Mn pairs at 2.94 Å, half of the Mn–Mn pairs at 4.16 Å and none of the Fe–Mn pairs at 5.52 Å", "energy_meV_per_magnetic_atom": -18.4}, {"order": "parallel spins", "energy_meV_per_magnetic_atom": 0}, {"order": "Fe opposed to Mn (spins opposed in all of the Fe–Mn pairs at 2.94 Å, none of the Mn–Mn pairs at 4.16 Å and all of the Fe–Mn pairs at 5.52 Å)", "energy_meV_per_magnetic_atom": 16.1}]}, "ground_state": {"method": "r²SCAN", "program": "dft", "energy_above_hull_meV_per_atom": 37}, "notes_on_the_results": {"notes": ["By their coarse meshes of k-points, the list's energies can be several meV off.", "Spins are opposed in half of the Fe–Mn pairs at 2.95 Å and in half of the Fe–Fe pairs at 4.17 Å. The spins form (101) layers 1.9 Å apart, two up and two down.", "This is the lowest state found from ten collinear starts. The list's distances and energies, per Mn or Fe atom, are from rougher runs with fewer k-points, on the structure relaxed from parallel spins. With the two compared states relaxed and with the full k-points, this state lies 60 meV per Mn or Fe atom below parallel spins. The list leaves out further states, from +1.1 up.", "In its magnetic order, a distortion strains the crystal by up to 1.2% and shifts atoms by up to 0.06 Å, which is averaged out in the structure that is given."]}}